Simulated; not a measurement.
{"fragment": "SiH2CH3", "formula": "SiCH5", "covered_by": "(EtCp)*, 5 in the cell, or 3.4 a nm²", "abbreviations": {"EtCp": "ethylcyclopentadienyl, C7H9"}, "face": "CoSi₂(111)", "about": "Part of a network of reactions for the thermal atomic layer deposition of CoSi2 on itself. The slab was cut from the crystal at rev-vdW-DF2's lattice (a = 5.349 Å), and is 10.7 Å thick, with its lowest 50% of atoms held and Si outermost. In rev-vdW-DF2 it had the lowest surface energy of 18 endings of 9 low-index faces that aren't polar, each in its smallest cell, at chemical potentials midway between those of the film's equilibria with its two neighbouring solids. In rev-vdW-DF2's tests of this slab with Cl, CO and an adatom, a finer k-mesh than the energies' moved an energy of adsorption by up to 0.02 eV (1.6%), a wider cell (where the site was the same) by 0.01 eV (1.2%), and more held layers by 0.09 eV (7.5%), where the percentages are of those energies' mean size.", "method": "Plane-wave PAW DFT in our DFT code. rev-vdW-DF2 made the structures and vibrations, from starts that learned potentials proposed, and r²SCAN+rVV10, optB88-vdW and RPBE are single points on those structures. optB88-vdW is close kin to rev-vdW-DF2, so their agreement shows little. RPBE has no dispersion, so it binds large fragments too weakly, to the slab and to each other. A star marks what is adsorbed. Energies are electronic, with no zero-point energy unless they say so. PET-MAD ran with D3 dispersion. The slab is Co48Si96, with its lowest 72 atoms held, in a cell of 1.49 nm² by 30 Å, with a dipole correction. Its k-mesh is 2×2 shifted for structures and 3×3 shifted for energies, which are extrapolated from a Gaussian smearing of 0.2 eV. Each energy had a search for lower electronic states. rev-vdW-DF2's also tested for a magnet, and the other methods have spin only where it found one. In a bond or a structure the slab's atoms are marked (s) and the layer's (l), and z is from the slab's highest atom under the layer alone. Atoms count as bonded within 1.22 times the sum of their covalent radii plus 0.1 Å, and hollows of different stacking aren't told apart. Wavenumbers are with the slab held still, so by the reduced mass the stretch of a bond to one of its atoms is too low, by up to about half where that atom is much the lighter. The layer is held still too, so the stretch of a heavy atom's bond to one of its light atoms can be several times too low. The layer's copies are spectators, and whatever the equation names is added to them. Every structure has that same count, which stay whole on the slab but are arranged anew, and its energy is taken against the layer alone, as its own search arranged it, which needn't be the lowest way. What is added can squeeze the spectators into the rest of a small cell, which can cost more than on a wide face at this coverage. Only a metal atom that is added, bare or in a complex, may bond to spectators, and not if one of its ligands is their like. Any other bond to one counts as another species, and so as another step. Whether such a layer would form, or last at a process's temperature, isn't tested here.", "the_layer_alone_in_rev-vdW-DF2": {"copies_by_their_bonds": {"C to 1 Co and 1 Si (×2); C to 1 Si": 1, "C to 1 Co and 1 Si; C to 1 Si (×2)": 1, "C to 1 Co; C to 1 Co and 1 Si; C to 1 Si": 1, "C to 1 Co; C to 1 Si (×2)": 1, "C to 1 Si": 1}}, "known_errors": ["Against 9 binding energies of H, O and small molecules on Ru, Rh and Ir, derived from measurements, the mean absolute error was 0.33 eV (29% of the mean size) in rev-vdW-DF2, 0.49 (43%) in r²SCAN+rVV10, 0.33 (29%) in optB88-vdW and 0.29 (25%) in RPBE. In rev-vdW-DF2, all of them were too strong. RPBE's error is mostly that of NH₃ and two alkanes, which it binds too weakly or not at all. In rev-vdW-DF2, 7 differences between them of over 0.2 eV (0.61 on average) were 25% off, and 100% had the right sign. So rev-vdW-DF2 missed our pass mark (0.2 eV and 25%, with differences under 50% off and 85% right in sign). Trends between faces are barely tested. No measured case had a halogen, a precursor or a large ligand, or was on Mo or a compound.", "That check is of clean faces. Among spectators only two values were checked, water's binding among O on Ru and CO's barrier to burning among O on Rh (with 0.44 of a layer, against the measured 0.5), and the mean absolute error was 0.18 eV (20% of the mean size) in rev-vdW-DF2, 0.33 (37%) in r²SCAN+rVV10, 0.18 (21%) in optB88-vdW and 0.27 (30%) in RPBE. These are too few for a pass.", "A lower arrangement may exist. A fragment that is no step's reactant has seldom had such a start.", "Of 161 random states and tops on covered faces, a search twice as long from another seed found one lower by over 0.1 eV for 29 (18%), by 1.12 eV at most, and only a higher one for 25. It found one for 1 of the 2 that had none.", "In 14 random cases with no spin in the narrower cells, VASP's r²SCAN+rVV10 gave the saddles' heights over their two ends within 0.008 eV of this program's on average (1.0% of their mean size), and 0.04 eV at worst."], "search": "The learned potential PET-MAD relaxed 68 starts, and then 48 changes to the lowest. Some were set aside, as it bonded to a spectator (10 starts); a spectator rose out of contact with the slab (4 starts); a spectator broke up (2 starts); two spectators came within bonding distance (1 start). Another learned potential relaxed the lowest again. DFT relaxed 4 of the proposed structures.", "reaction": "CH4(g) + SiH4(g) → SiH2CH3* + 1.5 H2(g)", "its_energy_eV": {"covered": {"rev-vdW-DF2": -0.22, "r²SCAN+rVV10": -0.33, "optB88-vdW": -0.25, "RPBE": 0.53, "range": "0.86 eV, 259% of their mean size (0.11 eV without RPBE)", "signs": "differ, but only by RPBE's"}, "clean": {"rev-vdW-DF2": -0.63, "r²SCAN+rVV10": -0.75, "optB88-vdW": -0.58, "RPBE": 0.01}}, "rise_from_the_clean_face_eV": {"rev-vdW-DF2": 0.42, "r²SCAN+rVV10": 0.41, "optB88-vdW": 0.33, "RPBE": 0.52, "range": "0.19 eV, 45% of their mean size (0.09 eV without RPBE)", "signs": "agree"}, "in_rev-vdW-DF2": {"bonded": "Si to 1 Co and 2 Si; H to 1 Si", "bonded_on_the_clean_face": "Si to 1 Co and 1 Si", "bonds_to_the_slab_Å": {"Si5–Co(s)": [2.24], "Si5–Si(s)": [2.51, 2.88], "H7–Si(s)": [1.7]}, "own_bonds_Å": {"C1–H2": 1.1, "C1–H3": 1.1, "C1–H4": 1.1, "C1–Si5": 1.89, "Si5–H6": 1.51, "Si5–H7": 1.68}, "bader_charge_e": -0.19, "bader_charges_e": {"C1": -0.71, "H2": 0.04, "H3": 0.01, "H4": 0.02, "Si5": 1.81, "H6": -0.65, "H7": -0.7}, "work_function_eV": {"the_layer_alone": 3.71, "with_it": 3.73}, "wavenumbers_cm-1": "80 122 158 180 220 280 455 654 688 700 757 866 1137 1220 1396 1398 1432 2056 2935 3003 3045", "to_the_nearest_spectators_Å": ["H4–H(l) 2.29", "H6–H(l) 2.52", "H7–C(l) 2.65"], "structure_Å": "C1 0.00 0.00 2.91; H2 1.05 0.12 3.22; H3 -0.64 0.19 3.79; H4 -0.14 -1.04 2.58; Si5 -0.41 1.19 1.50; H6 -0.56 2.56 2.12; H7 -2.07 0.91 1.50; Co(s) 0.02 0.96 -0.68; Si(s) -2.26 0.93 -0.18; Si(s) 1.11 2.91 -0.23; H(l) -0.38 -2.83 3.98; H(l) 0.90 4.55 2.64; C(l) -3.41 2.24 3.36"}, "notes": ["Some of the clean face's values are from a cell of another width."], "run_times": ["a search for a fragment's layers with the learned potential PET-MAD (272 atoms): 11,290 s on 16 vCPUs (AMD EPYC).", "anneals by molecular dynamics, and relaxations with a learned potential, and not DFT (224 atoms): 123 s on one shared H100.", "relaxations with a learned potential, and not DFT, 2 runs (224 to 231 atoms): 2 to 4 s each on one shared H100.", "rev-vdW-DF2 relaxation of a slab in our DFT code, 8 runs (224 to 231 atoms): 333 to 1,869 s each on 16 vCPUs (AMD EPYC, Intel Xeon).", "rev-vdW-DF2 single point on a slab in our DFT code, with a search for lower electronic states, 3 runs (224 to 231 atoms): 294 to 541 s each on 32 vCPUs (AMD EPYC, Intel Xeon).", "a search for a fragment's poses with the learned potential PET-MAD (151 atoms): 212 s on 16 vCPUs (AMD EPYC).", "a search for a fragment's poses among spectators with the learned potential PET-MAD (231 atoms): 2,007 s on 16 vCPUs (AMD EPYC).", "r²SCAN+rVV10 single point on a slab in our DFT code, with a search for lower electronic states, 2 runs (224 to 231 atoms): 211 to 232 s each on 32 vCPUs (AMD EPYC).", "optB88-vdW single point on a slab in our DFT code, with a search for lower electronic states, 2 runs (224 to 231 atoms): 71 to 85 s each on 32 vCPUs (AMD EPYC).", "RPBE single point on a slab in our DFT code, with a search for lower electronic states, 2 runs (224 to 231 atoms): 40 to 66 s each on 32 vCPUs (AMD EPYC, Intel Xeon).", "rev-vdW-DF2 single point on a slab in our DFT code, with a search for lower electronic states (224 atoms): 77 s on 16 vCPUs (Intel Xeon).", "rev-vdW-DF2 force constants of an adsorbate by finite differences in our DFT code, 2 runs (231 atoms): 982 to 1,616 s each on 16 vCPUs (AMD EPYC, Intel Xeon)."]}